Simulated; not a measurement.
{"fragment": "HfCl2", "formula": "HfCl2", "face": "HfSi(210)", "about": "Part of a network of reactions for the thermal atomic layer deposition of HfSi on itself. The slab was cut from the crystal at rev-vdW-DF2's lattice (a = 6.878, b = 3.778, c = 5.234 Å), and is 6.0 Å thick, with its lowest 42% of atoms held and Si outermost. In rev-vdW-DF2 it had the lowest surface energy of 39 endings of 9 low-index faces that aren't polar, each in its smallest cell, at chemical potentials midway between those of the film's equilibria with its two neighbouring solids. In rev-vdW-DF2's tests of this slab with Cl, CO and an adatom, a finer k-mesh than the energies' moved an energy of adsorption by up to 0.004 eV (0.2%), a wider cell (where the site was the same) by 0.009 eV (0.5%), and more held layers by 0.07 eV (4.1%), where the percentages are of those energies' mean size.", "method": "Plane-wave PAW DFT. rev-vdW-DF2 made the structures and vibrations, from starts that learned potentials proposed, and r²SCAN+rVV10, optB88-vdW and RPBE are single points on those structures. optB88-vdW is close kin to rev-vdW-DF2, so their agreement shows little, and RPBE has no dispersion, so it binds large fragments too weakly. A star marks what is adsorbed. Each fragment is alone in its cell on a clean face, where a film that grows is crowded and rough. Energies are electronic, with no zero-point energy unless they say so. The slab is Hf24Si24, with its lowest 20 atoms held, in a cell of 1.07 nm² by 22.5 Å, with a dipole correction. Its k-mesh is 2×2 shifted for structures and 3×3 for energies, which are extrapolated from a Gaussian smearing of 0.2 eV. Each energy had a search for lower electronic states. rev-vdW-DF2's also tested for a magnet, and the other methods have spin only where it found one. Free molecules and solids were relaxed in rev-vdW-DF2 too, in cells and meshes of their own, and each method has one cutoff for them and the slab. Atoms count as bonded within 1.22 times the sum of their covalent radii plus 0.1 Å, and hollows of different stacking aren't told apart. Wavenumbers are with the slab held still, so by the reduced mass the stretch of a bond to one of its atoms is too low, by up to about half where that atom is much the lighter.", "search": "The learned potential PET-MAD relaxed 112 starts, which were made by docking it at random sites. It then tried 64 changes to the lowest. Another learned potential relaxed 144 more starts. DFT relaxed 4 of the proposed structures.", "known_errors": ["Against 9 binding energies of H, O and small molecules on Ru, Rh and Ir, derived from measurements, the mean absolute error was 0.33 eV (29% of the mean size) in rev-vdW-DF2, 0.49 (43%) in r²SCAN+rVV10, 0.33 (29%) in optB88-vdW and 0.29 (25%) in RPBE. In rev-vdW-DF2, all of them were too strong. RPBE's error is mostly that of NH₃ and two alkanes, which it binds too weakly or not at all. In rev-vdW-DF2, 7 differences between them of over 0.2 eV (0.61 on average) were 25% off, and 100% had the right sign. So rev-vdW-DF2 missed our pass mark (0.2 eV and 25%, with differences under 50% off and 85% right in sign). Trends between faces are barely tested. No measured case had a halogen, a precursor or a large ligand, or was on Mo or a compound.", "In all 26 whole reactions that were checked against tabulated enthalpies (of metal halides, carbonyls and RuO₄), all four methods put the way from the gaseous precursor to the film too far uphill, by a mean 1.6 to 1.9 eV a molecule (47% to 57% of the mean size). Their spread doesn't show this error, and how it's shared among the steps is unknown.", "A random 75 early fragments were searched again, about three times as hard and from another seed. In rev-vdW-DF2 that found a state over 0.1 eV lower (3% of a mean formation energy) in 6 of them, by at most 0.8 eV. The larger ones among them had had about 50 to 65 starts on PET-MAD, where later ones have 112."], "formation_energy_eV": {"reaction": "Hf(solid) + 2 HCl(g) → HfCl2* + H2(g)", "rev-vdW-DF2": -4.09, "r²SCAN+rVV10": -4.31, "optB88-vdW": -4.21, "RPBE": -3.32, "range": "0.99 eV, 25% of their mean size (0.22 eV without RPBE)", "signs": "agree"}, "in_rev-vdW-DF2": {"bonded": "Hf to 3 Hf and 2 Si; Cl to 1 Hf (×2)", "bonds_to_the_slab_Å": {"Hf1–Si(s)": [2.54, 2.78], "Hf1–Hf(s)": [3.06, 3.28, 3.3], "Cl2–Hf(s)": [2.72], "Cl3–Hf(s)": [2.68]}, "own_bonds_Å": {"Hf1–Cl2": 2.43, "Hf1–Cl3": 2.44}, "bader_charge_e": -0.03, "bader_charges_e": {"Hf1": 1.34, "Cl2": -0.68, "Cl3": -0.7}, "work_function_eV": {"clean": 4.4, "with_it": 4.27}, "d_band_centre_of_the_bonded_atoms_when_clean_eV": 1.4, "largest_move_of_a_slab_atom_Å": 0.34, "wavenumbers_cm-1": "59 69 84 96 130 140 153 287 302", "poses_and_their_eV_above_it_on_the_structures_mesh": [["Hf to 3 Hf and 2 Si; Cl to 1 Hf (×2)", 0.0], ["Hf to 3 Hf and 2 Si; Cl to 1 Hf", 0.3]], "structure_Å": "Hf1 0.00 0.00 1.47; Cl2 1.40 -1.77 2.36; Cl3 -1.00 2.06 2.32; Si(s) -0.39 0.08 -1.04; Hf(s) 2.02 1.26 -0.82; Hf(s) 1.45 -1.97 -0.36; Hf(s) -0.92 2.60 -0.31; Si(s) -1.33 -2.00 0.07"}, "run_times": ["a search for a fragment's poses with the learned potential PET-MAD (51 atoms): 181 s on 16 vCPUs (AMD EPYC).", "relaxations with a learned potential, and not DFT (51 atoms): 12 s on one shared H100.", "rev-vdW-DF2 relaxation of a slab, 5 runs (48 to 51 atoms): 64 to 611 s each on 16 vCPUs (AMD EPYC, Intel Xeon).", "rev-vdW-DF2 single point on a slab, with a search for lower electronic states, 3 runs (48 to 51 atoms): 25 to 255 s each on 16 vCPUs (Intel Xeon).", "r²SCAN+rVV10 single point on a slab, with a search for lower electronic states, 2 runs (48 to 51 atoms): 90 to 103 s each on 16 vCPUs (AMD EPYC).", "optB88-vdW single point on a slab, with a search for lower electronic states, 2 runs (48 to 51 atoms): 36 to 50 s each on 16 vCPUs (AMD EPYC).", "RPBE single point on a slab, with a search for lower electronic states, 2 runs (48 to 51 atoms): 24 to 67 s each on 16 vCPUs (AMD EPYC, Intel Xeon).", "rev-vdW-DF2 force constants of an adsorbate by finite differences in the DFT code (51 atoms): 248 s on 16 vCPUs (AMD EPYC)."]}